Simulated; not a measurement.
{"formula": "ScPuO4", "space_group": "R-3m", "property": "orbital make-up of the electronic states", "method": {"name": "r²SCAN+U (U = 1 eV on Pu), with Löwdin's projections of the states", "program": "dft", "known_error": "We haven't tested it with a U on an f shell, and without a U another choice of orbitals often changes a share by 10 to 60% of itself, and typically moves a centre by 0.1 eV, or by 0.3 for an early metal's d and 0.7 for a metal's p."}, "notes": ["The DFT code projects the states on free atoms' orbitals, made orthogonal by Löwdin's method, and our own script averages over energy, so counts and shares are approximate.", "A shell's centre is the mean energy of the middle 80% of its filled states, over all its element's atoms, and its marks are the means around their 10% and 90% points. Its count includes its share of the bonds, so a formally empty shell has one too.", "What a shell has below the lowest energy that is counted, as in the 2s bands of N, O and F, is left out, so its count can be short.", "Energies are from the valence-band top, and states are counted down to −12 eV. A shell may have gaps between its marks, so its centre is a mean and needn't be a level. Weight in a distant band can pull a mark far out, and the centre too.", "The U lowers the filled states of the shell that it acts on and raises the empty ones, so these figures depend on its size.", "In reality the 5f states of Pu are much changed by spin–orbit coupling and by correlation, which are left out, so their figures are only a rough guide.", "The shares of the highest filled and the lowest empty state are means over any states that are degenerate with them. Those within 0.3 eV can differ, since a flatter band nearby can outweigh that state.", "The rest of the states lies in shells that aren't named, such as most elements' outer s, or in no orbital, as between the atoms. Most metals' empty p shells aren't projected on, so their neighbours' counts and shares take in part of that weight.", "The d shells of Sc and Pu are wide enough to take in part of the neighbours' states, so their weight in the filled states can be too high.", "The remaining notes are on the crystal's structure and ground state.", "With spin–orbit coupling a gap in r²SCAN+U is usually too narrow, so it needn't be nearer the real one than the gap without.", "r²SCAN+U can choose the wrong magnetic order, or give one to a crystal that really has none."], "caution": "The crystal's structure or ground state is in some doubt; see the notes after the results.", "values": {"filled_shells": {"Sc 3d": {"electrons_per_atom": 1.1, "centre_eV": -2.96, "lower_mark_eV": -4.4, "upper_mark_eV": -1.1}, "Pu 6d": {"electrons_per_atom": 1.4, "centre_eV": -3.88, "lower_mark_eV": -4.9, "upper_mark_eV": -1.8}, "Pu 5f": {"electrons_per_atom": 4.7, "centre_eV": -1.47, "lower_mark_eV": -3.5, "upper_mark_eV": -0.5}, "O 2p": {"electrons_per_atom": 4.7, "centre_eV": -2.56, "lower_mark_eV": -4.4, "upper_mark_eV": -0.9}}, "shares_within_0.3_eV_of_the_valence_band_top_percent": {"Pu 5f": 49, "O 2p": 47, "Sc 3d": 1, "the rest": 3}, "shares_within_0.3_eV_of_the_conduction_band_bottom_percent": {"Pu 5f": 65, "O 2p": 26, "Sc 3d": 5, "the rest": 4}, "shares_of_the_highest_filled_state_percent": {"O 2p": 49, "Pu 5f": 47, "the rest": 3}, "shares_of_the_lowest_empty_state_percent": {"Pu 5f": 61, "O 2p": 26, "Sc 3d": 10, "the rest": 3}, "other_spins_edge_below_the_valence_band_top_eV": 0.67, "other_spins_edge_above_the_conduction_band_bottom_eV": 1.09, "top_and_bottom_have_opposite_spins": false}, "structure": {"cell": {"a": 3.793, "c": 16.827}, "sites": [["Sc", "3a", 0, 0, 0], ["Pu", "3b", 0, 0, 0.5], ["O", "6c", 0, 0, 0.1267], ["O", "6c", 0, 0, 0.3757]], "relaxed_in": "r²SCAN+U (U = 1 eV on Pu)", "starting_structure": "a calculated one from the Open Quantum Materials Database"}, "ground_state": {"method": "r²SCAN+U", "program": "dft", "energy_above_hull_meV_per_atom": 57, "magnetic_order": "ferromagnetic"}, "notes_on_the_results": {"notes": ["The remaining notes are on the crystal's structure and ground state.", "The ground state's moments on plutonium are the spins alone, without the orbital moments that spin–orbit coupling brings. The real moments on plutonium, and their order, may be quite different, or they may vanish.", "The electrons with a U may settle in several states, and this is the lowest that a search found in this cell."]}, "run_times": {"this_property": ["r²SCAN+U single point with density of states (6 atoms, 8×8×8 k-mesh, 17×17×17 k-mesh for the density of states, spin-polarised): 24 s on 16 vCPUs (Intel Xeon)."]}}